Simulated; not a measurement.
{"formula": "SrZr(PO4)2", "space_group": "P-3m1", "property": "elastic stiffness", "method": {"name": "r²SCAN, from the stresses under strains of about 1% with the atoms relaxed, at 0 K", "program": "dft", "known_error": "In our tests of r²SCAN on semiconductors and insulators without moments, the bulk modulus was typically 6% from the measured one (167 crystals), and the shear modulus 4%, mostly too high (57)."}, "notes": ["The constants are the independent ones, in Voigt's notation, with x along a and y in the plane of a and b.", "The first three moduli are a polycrystal's, as Hill's means of Reuss's and Voigt's bounds, and they give the sound speeds and the Debye temperature. The hydrostatic bulk modulus is a single crystal's, in the limit of zero pressure. The minimum conductivity is Cahill's estimate of what vibrations alone would carry in the same solid fully disordered, at high temperature, and isn't the crystal's.", "An elastically stable crystal can still have unstable vibrations.", "The remaining notes are on the crystal's structure and ground state.", "The gap in r²SCAN is typically 20 to 30% too narrow, by our tests."], "structure": {"cell": {"a": 5.246, "c": 7.074}, "sites": [["Sr", "1a", 0, 0, 0], ["Zr", "1b", 0, 0, 0.5], ["P", "2d", "1/3", "2/3", 0.2337], ["O", "2d", "1/3", "2/3", 0.0218], ["O", "6i", 0.1748, 0.8252, 0.3134]], "relaxed_in": "r²SCAN", "starting_structure": "a calculated one from the Alexandria database"}, "values": {"bulk_modulus_GPa": 78.2, "shear_modulus_GPa": 45.4, "young_modulus_GPa": 114, "poisson_ratio": 0.26, "elastically_stable": true, "elastic_constants_GPa": {"C11": 180, "C12": 86.6, "C13": 32.3, "C33": 97.6, "C44": 50.8, "C14": 21.2}, "density_g_per_cm3": 3.63, "hydrostatic_bulk_modulus_GPa": 71.9, "bulk_modulus_bounds_GPa": [71.9, 84.4], "shear_modulus_bounds_GPa": [40.7, 50.0], "universal_anisotropy_index": 1.3, "bulk_over_shear_modulus": 1.72, "young_moduli_along_x_y_z_GPa": [115, 115, 89.8], "linear_compressibilities_along_x_y_z_per_TPa": [2.73, 2.73, 8.44], "longitudinal_sound_speed_km_per_s": 6.18, "transverse_sound_speed_km_per_s": 3.53, "mean_sound_speed_km_per_s": 3.93, "debye_temperature_K": 485, "minimum_lattice_thermal_conductivity_W_per_m_K": 1.3}, "ground_state": {"method": "r²SCAN", "program": "dft", "energy_above_hull_meV_per_atom": 30, "magnetic_order": "none"}, "notes_on_the_results": {"notes": ["The remaining notes are on the crystal's structure and ground state.", "Another structure of this formula, one from the Materials Project in space group P-1, lies 25 meV per atom below the crystal."]}, "run_times": {"this_property": ["r²SCAN relaxation in a fixed cell for the elastic constants, 4 runs (12 atoms, 144 k-points): from 13 s (5 steps) to 18 s (6 steps) on 16 vCPUs (Intel Xeon), summing to 65 s.", "r²SCAN relaxation in a fixed cell for the elastic constants (12 atoms, 144 k-points, 1 step): 12 s on 4 vCPUs (Intel Xeon).", "Together these used 18 vCPU-minutes."]}}